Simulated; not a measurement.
{"formula": "CeGdCu2O2Te2", "space_group": "P4mm", "property": "electric field gradients and quadrupole couplings", "method": {"name": "r²SCAN", "program": "dft", "known_error": "In our tests on 74 crystals, none a known magnet or with a U, 83 quadrupole couplings lay typically 10% from the measured ones, but small ones can be far off, and in four salts with nearly degenerate d orbitals Fe's Mössbauer splittings were mostly 1.6 to 3 times too large."}, "notes": ["The gradients are for atoms at rest. Vzz is the tensor's principal value of largest size. A coupling is the size of eQVzz/h, for the isotope's tabulated quadrupole moment Q (Stone, IAEA, INDC(NDS)-0833, 2021). A site's number counts its element's sites in the structure's order.", "Spin–orbit coupling is left out, which can move the gradients at and beside Ce, Gd and Te. In our tests it moved some heavy elements' by next to nothing, and Bi's in Bi₂Se₃ by over half.", "The gradient at Gd is less sure than the known error says: in our tests on three metals, Gd's was 0.4 to 1.6 times the measured one.", "The remaining notes are on the crystal's structure and ground state.", "r²SCAN leaves the 4f electron of trivalent Ce at the Fermi level, which can make an insulator a metal. A partly filled 4f shell has several states in r²SCAN, and a calculation can end in one that is up to 0.1 eV per atom above the lowest.", "Beside the open 4f shell of trivalent Ce, Eu or Yb, the gap in r²SCAN usually opens at the 4f levels, and was 4 to 8 times too narrow in our tests on five oxides.", "r²SCAN can choose the wrong magnetic order, or give one to a crystal that really has none."], "caution": "The crystal's structure or ground state is in some doubt; see the notes after the results.", "structure": {"cell": {"a": 4.078, "c": 9.375}, "sites": [["Ce", "1a", 0, 0, 0], ["Gd", "1b", 0.5, 0.5, 0.2427], ["Cu", "2c", 0.5, 0, 0.6217], ["O", "2c", 0.5, 0, 0.1279], ["Te", "1a", 0, 0, 0.4414], ["Te", "1b", 0.5, 0.5, 0.8006]], "relaxed_in": "r²SCAN", "starting_structure": "a calculated one from the Open Quantum Materials Database"}, "values": {"sites": {"Ce": {"Vzz_1e21_V_per_m2": null}, "Gd": {"Vzz_1e21_V_per_m2": 18.3, "asymmetry": 0.07, "isotope": "155Gd", "quadrupole_coupling_size_MHz": 563, "highest_NQR_line_MHz": 282}, "Cu": {"Vzz_1e21_V_per_m2": -0.61, "asymmetry": 0.5, "Vzz_axis": "along c", "isotope": "63Cu", "quadrupole_coupling_size_MHz": 3.26, "highest_NQR_line_MHz": 1.7}, "O": {"Vzz_1e21_V_per_m2": -0.94, "asymmetry": 0.33, "isotope": "17O", "quadrupole_coupling_size_MHz": 0.579, "highest_NQR_line_MHz": 0.17}, "Te1": {"Vzz_1e21_V_per_m2": 5.8, "asymmetry": 0.04}, "Te2": {"Vzz_1e21_V_per_m2": 7.34, "asymmetry": 0.11}}}, "ground_state": {"method": "r²SCAN", "program": "dft", "energy_above_hull_meV_per_atom": 29, "magnetic_order": "antiferromagnetic"}, "notes_on_the_results": {"notes": ["In 10²¹ V/m², Vzz comes out as +7.82 (asymmetry 0.26) at Ce. That isn't given as a value, since the f shell may be partly filled, and this calculation can't be relied on for which of its orbitals are filled.", "By Löwdin's projections, Cu's d orbitals hold 9.86 electrons, and dxy + dx²−y² − (dxz + dyz)/2 − dz² is 0.00, with z along the axis of Vzz. These counts move charge from anions to cations, so they compare only between sites with like neighbours, and to about 0.03 electron. A positive imbalance makes Vzz more positive, but uneven p orbitals, which aren't counted, often outweigh it.", "The gradients are those of the magnetic state, whose order, uneven filling of the orbitals or slight distortion can give a site a gradient or an asymmetry that the structure's symmetry forbids. Where it makes a site's atoms differ, the largest is given. Vzz runs from −0.61 to −0.58 at Cu and from −0.94 to −0.61 at O. An NQR line leaves out the hyperfine field of that order, which would split it.", "The remaining notes are on the crystal's structure and ground state.", "In its magnetic order, a distortion shifts atoms by up to 0.02 Å, which is averaged out in the structure that is given."]}, "run_times": {"this_property": ["r²SCAN single point with electric field gradients (16 atoms, 126 k-points, spin-polarised): 16 min on 16 vCPUs (Intel Xeon).", "r²SCAN single point (16 atoms, 126 k-points, spin-polarised): 15 min on 16 vCPUs (Intel Xeon).", "Together these used 8.5 vCPU-hours."]}}